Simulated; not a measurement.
{"formula": "NbGa", "space_group": "Cmcm", "property": "electric field gradients and quadrupole couplings", "method": {"name": "r²SCAN", "program": "dft", "known_error": "In our tests on 74 crystals, 83 quadrupole couplings of various elements lay typically 10% from the measured ones, and within 25% four times in five, though small ones can be far off."}, "notes": ["The gradients are for atoms at rest. Vzz is the tensor's principal value of largest size. A coupling is the size of eQVzz/h, for the isotope's tabulated quadrupole moment Q (Stone, IAEA, INDC(NDS)-0833, 2021)."], "caution": "Some of these results are doubtful; see the notes after them.", "values": {"sites": {"Nb": {"Vzz_1e21_V_per_m2": 2.46, "asymmetry": 0.09, "isotope": "93Nb", "quadrupole_coupling_size_MHz": 19.0, "highest_NQR_line_MHz": 3.17}, "Ga": {"Vzz_1e21_V_per_m2": -0.67, "asymmetry": 0.5, "Vzz_axis": "along b (towards a neighbouring Nb)", "isotope": "69Ga", "quadrupole_coupling_size_MHz": 2.76, "highest_NQR_line_MHz": 1.44}}}, "structure": {"cell": {"a": 3.546, "b": 9.926, "c": 3.745}, "sites": [["Nb", "4c", 0, 0.1554, 0.25], ["Ga", "4c", 0, 0.421, 0.25]], "relaxed_in": "r²SCAN", "starting_structure": "a calculated one from the Alexandria database"}, "ground_state": {"method": "r²SCAN", "program": "dft", "energy_above_hull_meV_per_atom": 9, "magnetic_order": "none"}, "notes_on_the_results": {"notes": ["By Löwdin's projections, Ga's p orbital along the axis of Vzz holds 0.82 electrons, and the two across it 0.79 each on average. These counts move charge from anions to cations, so they compare only between sites with like neighbours, and to about 0.03 electron. In our tests an imbalance of under 0.2 electron followed the gradient poorly.", "At Nb, a coarser mesh of k-points may change the gradient by up to a quarter, or by 0.04 × 10²¹ V/m² where it is small."]}, "run_times": {"this_property": ["r²SCAN single point with electric field gradients, 2 runs (4 atoms): 8 s (6,480 k-points) and 19 s (15,552 k-points) on 16 vCPUs (AMD EPYC).", "r²SCAN single point (4 atoms, 3,234 k-points): 27 s on 4 vCPUs (AMD EPYC).", "Together these used 9.0 vCPU-minutes."]}}